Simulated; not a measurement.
{"formula": "SrGaGeH", "space_group": "P3m1", "property": "surface energy and band edges", "of": {"face": "(0 1 -1 1)", "terminations": ["Ga, with Sr at 0.33 Å beneath it as cut", "H, with Ge at 0.39 Å beneath it as cut"]}, "method": {"name": "r²SCAN on a slab, with HSE06 for the band edges that are marked so", "program": "dft", "known_error": "In our tests on ten faces, ionisation energies were on average 0.4 eV off in HSE06 and 0.8 in r²SCAN, and up to 1.1 and 1.7 too low (MgO), and seven faces' affinities 0.3 and 0.4 eV off on average, and up to 0.9 and 1.2; the surface energy is untested."}, "notes": ["The band edges given are the crystal's own.", "The surface stress is rough: in our test on one face of a metal, it went from 0.8 to 1.9 N/m with the mesh and the thickness.", "The cut breaks 3.8 Ga–Ge (2.50 Å), 3.8 Sr–Ge (3.27 Å) and 3.8 Sr–H (2.48 Å) bonds per nm², besides 3.8 Sr–Ga (3.29 Å) contacts, for the two new faces together.", "The slab's two sides differ, so its energy and stress are their means, and any pair of numbers is in the order of the terminations.", "The slab is bare and stoichiometric. A learned potential (PET-OMat) chose its cut and starting positions, from which r²SCAN relaxed it, with its middle held. A reconstruction may have been missed."], "caution": "Some of these results are doubtful; see the notes after them.", "values": {"mean_surface_energy_J_per_m2": 0.98, "ionisation_energy_eV": [3.96, 4.1], "electron_affinity_eV": [3.11, 3.24], "ionisation_energy_hse06_eV": [4.04, 4.21], "electron_affinity_hse06_eV": [3.0, 3.17], "work_function_eV": [3.74, 3.87], "mean_tensile_surface_stress_averaged_over_directions_N_per_m": 0.4, "outer_atoms_move_out_from_slab_middle_A": [{"Ga": 0.01}, {"H": 0.05}]}, "structure": {"cell": {"a": 4.212, "c": 4.993}, "sites": [["Sr", "1a", 0, 0, 0], ["Ga", "1b", "1/3", "2/3", 0.4447], ["Ge", "1c", "2/3", "1/3", 0.562], ["H", "1b", "1/3", "2/3", 0.0981]], "relaxed_in": "r²SCAN", "starting_structure": "a calculated one from the Materials Project", "slab": {"atoms": 28, "thickness_A": 20.6, "surface_cell": {"a": 4.21, "b": 6.53, "gamma": 108.8}}}, "ground_state": {"method": "r²SCAN", "program": "dft", "energy_above_hull_meV_per_atom": 0, "magnetic_order": "none"}, "notes_on_the_results": {"notes": ["The slab has no gap, because its faces have states of their own or charge passes between them. Moments or a larger reconstruction could open a gap and lower the energy.", "HSE06 was run on a mesh that is coarse for a slab with no gap, so its band edges are less sure.", "The remaining notes are on the crystal's structure and ground state.", "At its size, the gap in r²SCAN is typically 20 to 40% too narrow, by our tests, and can be under half the real one."]}, "run_times": {"this_property": ["The learned potential PET-OMat, first guess at the structure, which DFT may not use (4 atoms): 10 s on 4 vCPUs (Intel Xeon).", "The learned potential PET-OMat, screening and relaxations of candidate slabs, 4 runs (at most 128 atoms): from 32 s (1 face) to 1.9 min (14 faces) on 16 vCPUs, summing to 4.0 min.", "r²SCAN single point, 8 runs: from 5 s (4 atoms, 7×7×7 k-mesh) to 13 min (28 atoms, 169 k-points, cell with vacuum) on 4 vCPUs, summing to 19 min.", "r²SCAN single point (20 atoms, 169 k-points, cell with vacuum): 4 s on one H100 GPU.", "r²SCAN single point, 7 runs: from 16 s (24 atoms, 42 k-points, cell with vacuum) to 2.7 min (56 atoms, 65 k-points, cell with vacuum) on 16 vCPUs (AMD EPYC), summing to 7.0 min.", "r²SCAN single point, 6 runs: from 16 s (16 atoms, 16 k-points, cell with vacuum) to 80 s (4 atoms, 2,574 k-points) on 4 vCPUs (AMD EPYC), summing to 3.4 min.", "r²SCAN relaxation in a fixed cell, 3 runs (cell with vacuum): from 18 s (16 atoms, 30 k-points, 5 steps) to 73 s (28 atoms, 81 k-points, 6 steps) on 16 vCPUs, summing to 2.1 min.", "r²SCAN single point with band energies (24 atoms, 42 k-points, bands at 33 k-points, cell with vacuum): 43 s on 16 vCPUs (AMD EPYC).", "r²SCAN single point with band energies (4 atoms, 243 k-points, bands at 1 k-point): 7 s on 4 vCPUs (AMD EPYC).", "HSE06 single point with band energies (4 atoms, 243 k-points, bands at 3 k-points): 9 s on 16 vCPUs (AMD EPYC).", "HSE06 single point, 2 runs (cell with vacuum): 38 s (16 atoms, 16 k-points) and 45 s (20 atoms, 25 k-points) on 16 vCPUs (AMD EPYC).", "r²SCAN relaxation in a fixed cell (20 atoms, 36 k-points, cell with vacuum, 5 steps): 50 s on 4 vCPUs (AMD EPYC 9R45).", "r²SCAN relaxation in a fixed cell (20 atoms, 81 k-points, cell with vacuum, 5 steps): 5 s on one H100 GPU.", "r²SCAN single point with band energies (4 atoms, 288 k-points, bands at 1 k-point): 5 s on 4 vCPUs (Intel Xeon 6975P-C).", "Together these used 5.6 vCPU-hours and 8 s of an H100.", "These runs were for 4 cuts of its faces together."]}}